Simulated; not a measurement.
{"formula": "BeP2", "space_group": "C2/c", "property": "spin–orbit splittings at the band edges", "method": {"name": "r²SCAN with spin–orbit coupling", "program": "dft", "known_error": "In our tests on 11 semiconductors with no atom heavier than tellurium, r²SCAN's split-off energies were typically 5% under the measured ones (in Carrier and Wei, arXiv:cond-mat/0403409), while its gaps are usually too narrow, and its spin splittings have had only one test against measurement (Sakano et al., arXiv:1205.3005)."}, "notes": ["The bands, and so the gap, were made self-consistent with spin–orbit coupling, with no atom moved.", "The crystal has an inversion, which with time reversal keeps every level twofold, so no band's spins are split.", "Coordinates of k are in the reciprocal axes of the conventional cell."], "values": {"r²SCAN_gap_without_the_coupling_eV": 1.06, "r²SCAN_gap_with_the_coupling_eV": 1.04, "valence_top_at": "Γ", "conduction_bottom_at": "near k = (0.33, 0, −0.58)", "valence_spin_splitting_meV": 0, "valence_spin_splitting_coefficient_α_eV_Å": 0, "conduction_spin_splitting_meV": 0, "conduction_spin_splitting_coefficient_α_eV_Å": 0}, "structure": {"cell": {"a": 10.04, "b": 10.04, "c": 7.923, "beta": 108.42}, "sites": [["Be", "8f", 0.0835, 0.1865, 0.0766], ["Be", "8f", 0.1703, 0.4394, 0.4268], ["P", "4e", 0, 0.0669, 0.25], ["P", "4e", 0, 0.5578, 0.25], ["P", "8f", 0.0807, 0.312, 0.5796], ["P", "8f", 0.166, 0.064, 0.9159], ["P", "8f", 0.2463, 0.3122, 0.2531]], "relaxed_in": "r²SCAN", "starting_structure": "a calculated one from the Materials Project"}, "ground_state": {"method": "r²SCAN", "program": "dft", "energy_above_hull_meV_per_atom": 0, "magnetic_order": "none"}, "notes_on_the_results": {"notes": ["Without the coupling, the valence edge at Γ has three levels within 296 meV. With it, the second pair of levels there lies 30 meV lower than the first, and the third 313 meV lower. The closest fit to one threefold level has a split-off energy of 47 meV. That doesn't count as a value, since unrelated levels can fit so small an energy by chance.", "Without the coupling, the conduction edge isn't a threefold level that lies clear of the other bands, so it gets no split-off energy.", "The remaining notes are on the crystal's structure and ground state.", "At its size, the gap in r²SCAN is typically 20 to 40% too narrow, by our tests, and can be under half the real one."]}, "run_times": {"this_property": ["r²SCAN+SOC single point with band energies (24 atoms, 32 k-points, with a search for the band edges): 10 min on 16 vCPUs (AMD EPYC)."]}}